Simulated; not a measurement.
{"formula": "Cu2TiTe3", "space_group": "C2/m", "property": "point defect", "of": {"defect": "interstitial Te"}, "method": {"name": "HSE06 supercell at one k-point, with the atoms held where r²SCAN left them after a search in PBEsol, and corrected for its size", "program": "VASP 6.6.1, with our DFT code for the band gap and the permittivities, and pydefect 0.10.1 for the correction", "known_error": "This sort of defect wasn't checked systematically, but donors' levels deeper than 0.1 eV were 0.3 eV from measured ones on average, and anion vacancies' 0.5 eV; those tests had no host whose gap r²SCAN closes."}, "notes": ["Charges from 0 to −2 were calculated, in a supercell of 48 atoms whose images lie 10.8 Å apart. There, at one mean-value k-point, away from Γ, VASP relaxed eight defect structures with PBEsol, and then, with r²SCAN, the best at each charge that the defect held. A relaxation stops, often at its first step in the second functional, once it is predicted to gain under 4 meV more in the first or 8 meV in the second, and that gain is counted. One that runs out of steps may have up to 50 meV left. The size correction (after Kumagai and Oba) uses a static permittivity of 14 to 35 by axis, from our DFT code's perturbation theory with r²SCAN. That functional gives this crystal next to no gap, so the permittivity is a rough one, from a coarse k-mesh that avoids the points of high symmetry.", "Only its likeliest places were calculated, so a lower one may have been missed. Only the nearest neighbours are listed, so longer bonds may be left out.", "The remaining notes are on the crystal's structure and ground state.", "r²SCAN puts Cu's and Ag's filled d levels too high, so such a compound's gap is typically 0.6 to 1.1 eV too narrow, and can close."], "caution": "Some of these results are doubtful; see the notes after them.", "structure": {"cell": {"a": 19.987, "b": 4.003, "c": 7.179, "beta": 97.69}, "sites": [["Cu", "4i", 0.0456, 0, 0.1521], ["Cu", "4i", 0.2852, 0, 0.575], ["Ti", "4i", 0.3537, 0, 0.9393], ["Te", "4i", 0.0859, 0, 0.8317], ["Te", "4i", 0.2481, 0, 0.2117], ["Te", "4i", 0.4158, 0, 0.6369]], "relaxed_in": "r²SCAN", "starting_structure": "a measured one from the Crystallography Open Database"}, "values": {"host_band_gap_eV": 0.4, "stable_charges": [0], "further_charges_may_be_stable": true, "transition_levels": []}, "ground_state": {"method": "r²SCAN", "program": "our DFT code", "energy_above_hull_meV_per_atom": 0, "magnetic_order": "none"}, "notes_on_the_results": {"notes": ["VASP then ran HSE06 on one of the defect's structures and on the perfect cell, with the atoms held. Those are the states that were stable in r²SCAN or might become so, and the hybrid hasn't tested any other charge. The valence-band top is the perfect cell's highest level, moved by r²SCAN's step from its k-point to the true top, and the gap of 0.4 eV is HSE06's by our DFT code. Spin–orbit coupling is left out, and may narrow that gap by up to a few tenths of an eV.", "The defect is neutral at every Fermi level, with no level found in the gap. No positive state was found to be stable in the gap. No negative state was found to be stable in the gap.", "Counting from the valence-band top, the study from r²SCAN's energies, in the same gap, has no level in the gap.", "At a charge of 0, it has 2 Cu at 2.54 to 2.77 Å, 2 Ti at 2.65 to 2.70 Å and 1 Te at 2.73 Å, and one Cu atom has moved 1.9 Å away from it.", "No run was made at a positive charge, since the search stops where PBEsol shows no level of the defect's own for more holes, so such a state isn't ruled out.", "In r²SCAN the crystal's bands meet or nearly do, so its step to the valence-band top is rough.", "The remaining notes are on the crystal's structure and ground state.", "Spin–orbit coupling takes the ground state's density of states at the Fermi level from 0.03 to 0.06 per eV per atom."]}, "run_times": {"this_property": ["Our DFT code, r²SCAN single point (12 atoms, 36 k-points): 7 s on 4 vCPUs (Intel Xeon 6975P-C).", "Our DFT code, HSE06 single point with band energies, 4 runs (12 atoms, 64 k-points): from 3.5 min (bands at 11 k-points) to 7.4 min (bands at 9 k-points) on 16 vCPUs, summing to 22 min.", "Our DFT code, HSE06 single point (12 atoms, 64 k-points): 2.6 min on 16 vCPUs (AMD EPYC).", "Our DFT code, r²SCAN single point with band energies (12 atoms, 80 k-points, bands at 4 k-points): 19 s on 4 vCPUs (AMD EPYC).", "Our DFT code, r²SCAN DFPT permittivity and Born charges with their ground state (12 atoms, 36 k-points): 3.2 min on 16 vCPUs (AMD EPYC).", "Our DFT code, r²SCAN DFPT Γ-point phonons with their ground state (12 atoms, 36 k-points): 15 min on 16 vCPUs (AMD EPYC).", "pydefect, finite-size charge corrections, 3 runs: 2 to 3 s each on 4 vCPUs (Intel Xeon), summing to 7 s.", "Its runs, timed or not, include those on the perfect crystal, and the semilocal search for the defect's structures."]}}